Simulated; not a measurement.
{"material": "amorphous SiO₂/largely crystalline HfO₂ with an oxide layer of In, at 10.9×10¹⁴ cations/cm²", "family": "thinner and thicker dipole layers between amorphous silica and largely crystalline hafnia", "design": {"dopant": "In", "codopant": null, "share": 50, "cations": 12}, "added_cations_1e14_per_cm2": {"In": 10.88}, "method": "Learned potentials made this structure. NEP89 quenched the two films, and PET-MAD relaxed them, and then, with every mass set to 25 u, melted the middle of the stack at 5000 K, held it at 3200 K for 4.5 ps, cooled it to 1400 K in 9 ps and then to 100 K, and relaxed it. r²SCAN at 500 eV (PAW, Γ point, dipole correction) then relaxed it for up to 12 steps, towards 0.12 eV/Å. Atoms tagged 0 stayed where the potentials put them, and those tagged 2 moved as one body. The undoped stacks' and crystalline oxides' values were calculated beforehand in the DFT code, with the same PAW files. A threshold shift is the vacuum step of a blank, which is the same stack with a layer of HfO₂, less this stack's. The blank's layer has as many cations as this one. What HSE06 adds to the blank is taken from a blank with eight. No cell was tested for whether bonds still join the silica to the hafnia.", "check_against_measurements": "At this dose the method failed its check. With La, Al and Y, mean shifts from the blank were 0.37 V off, where predicting no shift gives 0.29, though the three came out in the measured order. From the stack with no layer, which wasn't the check's zero, they were 0.20 V off. The measured values were interpolated or scaled from other doses, and the other elements and quantities are unchecked at this one. No measured shift was compared for In.", "limits": "There is no silicon channel, gate metal or fixed charge, and the layer was put at the interface by hand. The potentials have no explicit long-range electrostatics. PET-MAD's energies favour large dipoles more than r²SCAN's do, so it probably exaggerates differences between layers. The slab's free faces can set its gap. The melt's height is fixed by an assumed volume for each oxide, which the added thickness mostly repeats.", "note": "This is one small glass. Its step scatters from glass to glass by 0.6 to 1.2 V, depending on the layer, so only the mean of many is a prediction. A state's shares are as the DFT code divides it among the atoms, and another division would give other shares.", "zero_of_the_shifts": "The blank only adds HfO₂ to HfO₂, which should shift nothing, yet its vacuum step lies 0.41 ± 0.05 V from that of the stack with no layer, for an unknown cause. So the zero of these shifts is unsure by about that much, and those from the blank were mostly more negative than the measured ones. This layer's mean shift is negative from the blank and positive from the stack with no layer, so the calculation doesn't show which way it moves a threshold.", "threshold_shift_of_all_cells_V": {"mean": -0.212, "standard_error": 0.07, "cells": 126, "mean_from_the_stack_with_no_layer": 0.197}, "r2SCAN": {"vacuum_step_hafnia_less_silica_eV": -1.923, "slab_gap_eV": 2.949, "highest_filled_state_shares": {"Si": 0.03, "O": 0.95, "Hf": 0.0, "In": 0.02}, "lowest_empty_state_shares": {"Si": 0.05, "O": 0.56, "Hf": 0.04, "In": 0.35}, "threshold_shift_V": 0.469, "largest_force_left_eV_per_angstrom": 0.264, "dopants": {"In": {"effective_coordination_number": 4.94, "oxygen_bond_angstrom": 2.141, "share_of_its_oxygens_on_Si": 0.57, "share_of_its_oxygens_on_Hf": 0.55}}, "Si_O_Si_bridges": 35, "oxygens_on_one_Si": 26, "O_O_bonds": 0}, "structure_from_the_learned_potentials": {"cell_angstrom": [10.5, 10.5, 30.0], "elements": "Si O O O O Si O Si O O O O O O O O Si O O O O Si Si O Si Si Si Si O O O O O O O O O Si O O O Si Si O O O Si O Si Si Si Si O O Si O O O O O O O Si Si O O Si Si O Si O O O O O O O Hf O O O O O O Hf Hf Hf Hf Hf Hf Hf O O Hf Hf Hf Hf Hf Hf Hf Hf Hf Hf O O O O O Hf O O O Hf O O Hf O O O O O O O O O O O O O Hf O O Hf O O O O O Hf O O O O O In O O O O In O In O O In In In In O In O In In O In O O O O O O In O O", "tags": "000001100110010111111111100010001000000110111110011101001001010011111110221112121112121112222121111112212212211121221112221222122211222211122112111111111111111111111111111111", "positions_angstrom": [[9.438, 1.567, 7.214], [3.667, 6.087, 7.374], [10.252, 8.343, 5.594], [7.912, 2.169, 7.367], [0.241, 3.894, 8.496], [9.392, 8.244, 12.22], [3.347, 4.402, 10.477], [0.986, 3.529, 7.122], [6.335, 0.138, 7.129], [0.456, 6.094, 17.93], [2.561, 6.767, 13.364], [3.45, 8.221, 8.897], [4.907, 9.695, 5.237], [1.803, 2.295, 10.296], [9.073, 8.654, 8.093], [7.328, 8.413, 15.262], [6.007, 4.51, 14.551], [5.227, 9.281, 16.194], [6.598, 3.083, 14.019], [3.328, 6.741, 19.404], [5.035, 7.781, 13.933], [4.713, 5.26, 10.51], [0.173, 7.35, 16.928], [9.987, 4.538, 11.0], [9.613, 4.675, 9.413], [6.342, 1.71, 7.484], [2.511, 9.424, 8.307], [1.383, 8.343, 5.797], [10.217, 9.426, 12.967], [2.467, 2.821, 7.245], [5.47, 8.047, 7.177], [5.261, 2.635, 6.668], [5.956, 4.239, 10.636], [9.355, 0.16, 6.434], [1.267, 4.969, 6.448], [10.402, 2.577, 6.358], [9.43, 6.233, 8.834], [3.481, 10.419, 5.649], [10.253, 1.352, 8.608], [1.745, 10.308, 9.43], [5.144, 6.222, 9.273], [2.72, 5.62, 6.127], [2.015, 7.345, 20.193], [7.433, 2.342, 11.431], [6.133, 2.076, 9.078], [4.507, 5.08, 14.163], [2.848, 3.059, 11.306], [7.583, 8.795, 5.849], [6.082, 9.27, 6.314], [5.857, 8.967, 14.684], [3.88, 6.603, 14.241], [8.854, 7.665, 9.36], [2.229, 6.995, 5.364], [10.401, 0.86, 11.205], [9.071, 9.065, 6.505], [2.196, 9.582, 5.079], [1.317, 1.008, 13.512], [1.453, 8.596, 7.403], [3.56, 4.339, 5.461], [7.336, 7.584, 9.854], [3.37, 10.364, 7.289], [9.746, 8.209, 10.637], [4.518, 7.212, 8.186], [3.714, 2.834, 6.148], [7.814, 8.44, 12.589], [7.013, 5.64, 13.936], [10.465, 0.515, 12.816], [6.946, 3.105, 10.051], [4.077, 2.063, 11.641], [0.808, 1.089, 9.848], [5.68, 10.384, 13.91], [3.457, 1.497, 5.218], [0.324, 9.818, 22.895], [3.829, 2.045, 23.103], [7.201, 3.764, 19.195], [7.036, 9.03, 18.912], [0.711, 8.211, 19.69], [7.328, 0.572, 24.484], [3.882, 2.084, 14.776], [7.323, 9.818, 22.896], [7.368, 6.432, 19.33], [4.155, 4.028, 18.997], [10.316, 4.003, 14.035], [5.575, 6.979, 24.914], [5.626, 2.384, 19.456], [3.827, 0.571, 24.482], [1.974, 2.647, 14.523], [7.276, 10.146, 20.686], [0.311, 4.418, 20.825], [2.076, 8.41, 23.379], [9.076, 3.163, 23.399], [9.074, 4.537, 24.868], [2.077, 1.722, 24.919], [0.239, 10.121, 20.678], [5.576, 8.409, 23.379], [9.086, 2.149, 19.32], [7.697, 9.521, 16.985], [3.699, 4.833, 20.762], [5.486, 7.49, 19.463], [4.752, 0.9, 16.126], [3.796, 10.058, 20.771], [7.325, 5.829, 24.494], [3.825, 5.829, 24.493], [5.456, 6.0, 20.887], [9.075, 6.978, 24.914], [5.574, 9.783, 24.846], [8.88, 2.745, 17.325], [2.074, 4.537, 24.868], [5.577, 3.161, 23.4], [2.483, 8.431, 21.303], [5.765, 4.279, 16.177], [4.725, 1.722, 17.857], [0.325, 5.828, 24.492], [5.379, 0.805, 20.747], [3.824, 4.569, 22.914], [0.327, 0.572, 24.482], [7.301, 1.154, 19.195], [1.684, 5.94, 20.916], [2.144, 3.496, 21.286], [0.325, 4.57, 22.913], [5.575, 4.537, 24.868], [7.326, 4.571, 22.913], [5.63, 8.736, 21.212], [0.326, 2.047, 23.104], [9.079, 9.782, 24.847], [2.074, 6.978, 24.912], [1.267, 8.555, 17.088], [3.826, 7.293, 23.097], [0.325, 7.292, 23.096], [9.076, 8.408, 23.379], [8.944, 8.746, 21.084], [9.006, 3.327, 21.192], [2.078, 3.161, 23.399], [9.077, 1.721, 24.921], [7.325, 7.292, 23.096], [7.328, 2.047, 23.105], [0.563, 2.049, 15.957], [10.418, 0.566, 18.862], [7.315, 4.957, 20.85], [5.579, 1.722, 24.921], [2.077, 9.784, 24.848], [2.05, 0.445, 20.68], [9.074, 0.737, 20.955], [3.821, 9.817, 22.894], [3.84, 4.969, 17.041], [9.72, 6.794, 12.909], [4.114, 9.1, 18.99], [8.175, 3.879, 9.326], [2.15, 3.606, 12.7], [3.376, 8.531, 17.064], [5.509, 3.496, 21.245], [5.635, 1.72, 12.842], [9.386, 10.313, 16.332], [6.914, 0.736, 16.219], [8.795, 1.688, 15.571], [9.24, 7.354, 19.507], [7.081, 5.165, 17.562], [0.867, 0.206, 16.993], [4.782, 6.282, 11.758], [6.505, 7.234, 11.686], [9.268, 5.786, 20.855], [0.906, 5.683, 13.538], [0.059, 4.139, 16.972], [2.106, 4.189, 16.068], [8.588, 6.64, 14.776], [3.485, 6.803, 15.848], [5.34, 6.426, 17.742], [2.922, 0.038, 16.526], [9.199, 7.967, 17.458], [0.147, 3.522, 19.07], [8.696, 5.274, 16.372], [9.132, 3.281, 12.407], [9.195, 1.393, 13.479], [0.097, 6.909, 15.367]]}, "structure_after_r2SCAN": {"cell_angstrom": [10.5, 10.5, 30.0], "elements": "Si O O O O Si O Si O O O O O O O O Si O O O O Si Si O Si Si Si Si O O O O O O O O O Si O O O Si Si O O O Si O Si Si Si Si O O Si O O O O O O O Si Si O O Si Si O Si O O O O O O O Hf O O O O O O Hf Hf Hf Hf Hf Hf Hf O O Hf Hf Hf Hf Hf Hf Hf Hf Hf Hf O O O O O Hf O O O Hf O O Hf O O O O O O O O O O O O O Hf O O Hf O O O O O Hf O O O O O In O O O O In O In O O In In In In O In O In In O In O O O O O O In O O", "tags": "000001100110010111111111100010001000000110111110011101001001010011111110221112121112121112222121111112212212211121221112221222122211222211122112111111111111111111111111111111", "positions_angstrom": [[9.438, 1.567, 7.214], [3.667, 6.087, 7.374], [10.252, 8.343, 5.594], [7.912, 2.169, 7.367], [0.241, 3.894, 8.496], [9.574, 8.422, 12.103], [3.449, 4.481, 10.418], [0.986, 3.529, 7.122], [6.335, 0.138, 7.129], [1.04, 6.146, 17.617], [2.816, 6.753, 13.072], [3.45, 8.221, 8.897], [4.907, 9.695, 5.237], [1.903, 2.368, 10.166], [9.073, 8.654, 8.093], [7.768, 8.315, 15.022], [6.35, 4.578, 14.222], [5.702, 9.235, 15.936], [7.028, 3.199, 13.661], [3.734, 7.001, 18.736], [5.425, 7.8, 13.649], [4.831, 5.315, 10.484], [0.701, 7.373, 16.598], [9.962, 4.544, 10.985], [9.616, 4.688, 9.393], [6.342, 1.71, 7.484], [2.511, 9.424, 8.307], [1.383, 8.343, 5.797], [10.449, 9.546, 12.88], [2.467, 2.821, 7.245], [5.47, 8.047, 7.177], [5.261, 2.635, 6.668], [6.048, 4.258, 10.682], [9.355, 0.16, 6.434], [1.267, 4.969, 6.448], [10.402, 2.577, 6.358], [9.43, 6.233, 8.834], [3.481, 10.419, 5.649], [10.253, 1.352, 8.608], [1.8, 10.346, 9.414], [5.229, 6.218, 9.212], [2.72, 5.62, 6.127], [2.533, 7.472, 19.746], [7.492, 2.247, 11.283], [6.091, 2.115, 9.053], [4.83, 5.048, 13.85], [2.936, 3.119, 11.178], [7.583, 8.795, 5.849], [6.082, 9.27, 6.314], [6.326, 8.935, 14.415], [4.211, 6.602, 13.823], [8.917, 7.68, 9.358], [2.229, 6.995, 5.364], [10.532, 0.941, 11.126], [9.071, 9.065, 6.505], [2.196, 9.582, 5.079], [1.641, 1.054, 13.326], [1.453, 8.596, 7.403], [3.56, 4.339, 5.461], [7.43, 7.509, 9.911], [3.37, 10.364, 7.289], [9.865, 8.367, 10.51], [4.518, 7.212, 8.186], [3.714, 2.834, 6.148], [8.006, 8.63, 12.478], [7.339, 5.719, 13.548], [10.727, 0.627, 12.702], [6.972, 3.113, 9.988], [4.124, 2.141, 11.639], [0.887, 1.149, 9.773], [6.071, 10.409, 13.749], [3.457, 1.497, 5.218], [0.861, 9.916, 22.525], [4.365, 2.142, 22.734], [7.689, 3.887, 18.88], [7.6, 9.132, 18.596], [1.188, 8.328, 19.371], [7.864, 0.67, 24.114], [4.464, 2.069, 14.476], [7.86, 9.916, 22.527], [7.834, 6.57, 19.049], [4.69, 4.159, 18.619], [10.155, 4.429, 13.908], [6.112, 7.077, 24.545], [6.161, 2.464, 19.104], [4.363, 0.668, 24.113], [2.522, 2.597, 14.316], [7.8, 10.27, 20.36], [0.839, 4.557, 20.445], [2.612, 8.507, 23.01], [9.612, 3.26, 23.03], [9.61, 4.634, 24.499], [2.613, 1.82, 24.549], [0.764, 10.217, 20.339], [6.112, 8.507, 23.01], [9.644, 2.237, 19.023], [8.24, 9.479, 16.648], [4.218, 4.875, 20.413], [5.99, 7.649, 19.104], [5.266, 0.841, 15.867], [4.321, 10.181, 20.418], [7.861, 5.926, 24.124], [4.361, 5.927, 24.124], [5.876, 6.135, 20.496], [9.611, 7.076, 24.545], [6.11, 9.881, 24.477], [9.369, 2.853, 17.066], [2.61, 4.634, 24.498], [6.113, 3.259, 23.03], [3.075, 8.49, 20.894], [6.201, 4.39, 15.842], [5.244, 1.8, 17.532], [0.862, 5.926, 24.123], [5.907, 0.925, 20.43], [4.36, 4.667, 22.545], [0.863, 0.67, 24.113], [7.838, 1.286, 18.908], [2.301, 6.04, 20.474], [2.663, 3.592, 20.923], [0.861, 4.668, 22.543], [6.112, 4.635, 24.498], [7.862, 4.668, 22.544], [6.168, 8.846, 20.862], [0.862, 2.145, 22.734], [9.615, 9.879, 24.478], [2.611, 7.076, 24.543], [1.769, 8.601, 16.742], [4.362, 7.39, 22.728], [0.861, 7.39, 22.726], [9.612, 8.506, 23.01], [9.465, 8.85, 20.767], [9.561, 3.43, 20.84], [2.614, 3.259, 23.03], [9.613, 1.819, 24.552], [7.862, 7.39, 22.727], [7.864, 2.144, 22.735], [1.057, 2.126, 15.688], [10.934, 0.639, 18.528], [7.786, 5.085, 20.505], [6.115, 1.819, 24.552], [2.613, 9.881, 24.478], [2.57, 0.547, 20.353], [9.615, 0.835, 20.648], [4.357, 9.915, 22.525], [4.262, 5.099, 16.705], [9.974, 6.94, 12.657], [4.708, 9.308, 18.638], [8.178, 3.902, 9.263], [2.212, 3.698, 12.589], [3.864, 8.492, 16.796], [6.02, 3.616, 20.885], [5.819, 1.731, 12.671], [9.899, 10.34, 15.997], [7.406, 0.711, 16.002], [9.241, 1.736, 15.403], [9.714, 7.478, 19.184], [7.469, 5.264, 17.282], [1.364, 0.23, 16.656], [4.935, 6.369, 11.698], [6.787, 7.152, 11.797], [9.779, 5.887, 20.487], [1.142, 5.66, 13.105], [0.54, 4.235, 16.643], [2.581, 4.18, 15.727], [9.077, 6.456, 14.521], [3.896, 6.821, 15.469], [5.84, 6.596, 17.368], [3.416, 0.07, 16.215], [9.748, 8.023, 17.152], [0.7, 3.593, 18.735], [9.169, 5.415, 16.285], [8.966, 3.435, 12.45], [9.504, 1.551, 13.361], [0.588, 6.884, 15.07]]}, "run_times": ["melt and quench of 2 cells with the learned potential PET-MAD, 64 runs (174 atoms): 3,226 to 5,689 s each on 4 vCPUs (AMD EPYC, Intel Xeon).", "r²SCAN relaxation, 127 runs (174 atoms): 132 to 1,174 s each on 16 vCPUs (AMD EPYC, Intel Xeon).", "HSE06 single point, 4 runs (174 atoms): 539 to 1,012 s each on 16 vCPUs (AMD EPYC, Intel Xeon)."]}